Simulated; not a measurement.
{"formula": "CeSiBO5", "space_group": "P3_1", "property": "refractive index and optical absorption", "method": {"name": "r²SCAN+U by independent particles, moved to HSE06's gap, without excitons, local fields, phonons or spin–orbit coupling", "program": "dft", "known_error": "We have no test on magnets, and in our tests on 54 other crystals with direct gaps over 1.2 eV, it missed the refractive index measured below the gap by 3% on average."}, "notes": ["Spin–orbit coupling, which is left out, splits a partly filled f shell, and may change the gap and this spectrum markedly.", "The onsets share the error of HSE06's gap. We have no test on such magnets, and in our tests on 44 magnetic insulators of 3d metals HSE06 missed the measured gap by 0.7 eV on average.", "The remaining notes are on the crystal's structure and ground state.", "In our tests on UO₂, CeO₂ and CeF₃, the gap in r²SCAN+U was about 1 to 3 eV too narrow (against the measured gaps in Chen and Kaltsoyannis, J. Phys. Chem. C 126, 11426, 2022; Lukens et al., Chemical Science, 2023; and Itoh et al., Journal of Luminescence, 2009).", "r²SCAN+U can choose the wrong magnetic order, or give one to a crystal that really has none."], "caution": "Some of these results are doubtful; see the notes after them.", "values": {"refractive_index_at_long_wavelengths": 1.71, "electronic_permittivity": 2.92, "refractive_index_at_589_nm": 1.72, "refractive_index_at_589_nm_by_polarisation": {"across c": 1.72, "along c": 1.73}, "birefringence_at_long_wavelengths": 0.007, "birefringence_at_589_nm": 0.007, "abbe_number": 82, "onset_of_direct_absorption_at_1_per_μm_eV": 4.95, "onset_above_band_gap_eV": 0.26, "onset_of_direct_absorption_at_10_per_μm_eV": 8.08, "direct_absorption_at_589_nm_per_μm": 0, "efficiency_of_an_ideal_solar_cell_0.5_μm_thick_by_direct_absorption_percent": 0.0}, "structure": {"cell": {"a": 6.858, "c": 6.698}, "sites": [["Ce", "3a", 0.0006, 0.412, 0], ["Si", "3a", 0.0018, 0.4168, 0.4989], ["B", "3a", -0.0141, 0.8852, 0.0264], ["O", "3a", -0.0057, 0.0535, 0.8912], ["O", "3a", 0.14, 0.3315, 0.3524], ["O", "3a", 0.1484, 0.6035, 0.6631], ["O", "3a", 0.3486, 0.1538, 0.3084], ["O", "3a", 0.5275, 0.3913, 0.6718]], "relaxed_in": "r²SCAN+U (U = 1 eV on Ce)", "starting_structure": "a measured one from the Crystallography Open Database"}, "ground_state": {"method": "r²SCAN+U", "program": "dft", "energy_above_hull_meV_per_atom": 0, "magnetic_order": "ferromagnetic", "kind_of_order_is_decided_in_this_method": false}, "notes_on_the_results": {"notes": ["Every transition is moved up by 2.72 eV, which makes the least direct gap 4.69 eV, as in HSE06. That is also its band gap.", "The transition across r²SCAN+U's least direct gap, at A, is forbidden or nearly so: its Kane energy 2|p|²/m is under 0.01 eV. No transition at that point up to 3.0 eV higher has a mean Kane energy of 1 eV.", "The polarisations' onsets lie close together: their spread, from where one reaches 1 per μm to where all do, is 0.03 eV.", "Up to 12 eV, the mean ε₂, smoothed, has a peak of 0.80 at 8.6 eV.", "The shift exceeds the gap that it corrects, so the strength of the absorption near the edge is uncertain. Where that absorption is strong, the index is uncertain too, even at long wavelengths. In a magnet one shift for all transitions is crude, and those within an ion's own shell, which colour many such crystals, are missing. r²SCAN+U misplaces the f levels of Ce, so the transitions from or to them are unreliable.", "The remaining notes are on the crystal's structure and ground state.", "The magnetic order is undecided, since the lowest states are too close to rank with confidence."]}, "run_times": {"this_property": ["HSE06 single point with band energies (24 atoms, 3×3×3 k-mesh, bands at 4 k-points, spin-polarised): 4.8 min on 16 vCPUs (AMD EPYC).", "r²SCAN+U single point with independent-particle optics, 2 runs (24 atoms, 180 k-points, spin-polarised): 2.5 min (1 k-point for the optics, 69 empty bands) and 28 min (100 empty bands) on 16 vCPUs (AMD EPYC).", "Together these used 9.3 vCPU-hours."]}}